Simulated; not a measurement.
{"formula": "Ag2GeF6", "space_group": "P2_1/c", "property": "spin–orbit splittings at the band edges", "method": {"name": "r²SCAN with spin–orbit coupling", "program": "dft", "known_error": "In our tests on 11 semiconductors with no atom heavier than tellurium, r²SCAN's split-off energies were typically 5% under the measured ones (in Carrier and Wei, arXiv:cond-mat/0403409), while its gaps are usually too narrow, and its spin splittings have had only one test against measurement (Sakano et al., arXiv:1205.3005)."}, "notes": ["The bands, and so the gap, were made self-consistent with spin–orbit coupling, with no atom moved.", "The crystal has an inversion, which with time reversal keeps every level twofold, so no band's spins are split.", "Coordinates of k are in the reciprocal axes of the conventional cell.", "The remaining notes are on the crystal's structure and ground state.", "The crystal lies 6 meV per atom above another structure of this formula, one from Alexandria in space group P2_1/c too but with its atoms arranged differently.", "r²SCAN puts Cu's and Ag's filled d levels too high, so such a compound's gap is typically 1 to 2 eV too narrow, and can close."], "structure": {"cell": {"a": 5.761, "b": 5.705, "c": 9.54, "beta": 125.2}, "sites": [["Ag", "4e", 0.2754, 0.044, 0.761], ["Ge", "2a", 0, 0, 0], ["F", "4e", 0.1223, 0.0342, 0.2206], ["F", "4e", 0.2257, 0.7463, 0.0575], ["F", "4e", 0.2871, 0.1852, 0.0399]], "relaxed_in": "r²SCAN", "starting_structure": "a calculated one from the Open Quantum Materials Database"}, "values": {"r²SCAN_gap_without_the_coupling_eV": 2.65, "r²SCAN_gap_with_the_coupling_eV": 2.54, "valence_top_at": "zone-boundary point k = (0.5, 0, 0)", "conduction_bottom_at": "Γ", "valence_spin_splitting_meV": 0, "valence_spin_splitting_coefficient_α_eV_Å": 0, "conduction_spin_splitting_meV": 0, "conduction_spin_splitting_coefficient_α_eV_Å": 0}, "ground_state": {"method": "r²SCAN", "program": "dft", "energy_above_hull_meV_per_atom": 6, "magnetic_order": "none"}, "notes_on_the_results": {"notes": ["Without the coupling, neither edge is a threefold level that lies clear of the other bands, so no split-off energy is given."]}, "run_times": {"this_property": ["r²SCAN+SOC single point with band energies (18 atoms, 36 k-points, with a search for the band edges over many further k-points): 13 s on 16 vCPUs (AMD EPYC)."]}}